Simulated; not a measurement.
{"formula": "SrCaRuO4", "space_group": "I4mm", "property": "plasma frequency and Fermi velocity", "method": {"name": "r²SCAN", "program": "The DFT code and BoltzTraP2 26.3.1", "known_error": "In our tests on 28 metals, its plasma frequencies missed the measured ones by 13% in the median and were mostly too high, most of all in the magnets Fe and FeSn, at 1.7 and 2.6 times the measured."}, "notes": ["BoltzTraP2 interpolated the bands from 525 irreducible k-points. The sums over the Fermi surface are at 300 K, without spin–orbit coupling. The plasma frequency is Drude's, unscreened. All electrons are taken to have one mean free path λ, which isn't calculated. Correlations that make electrons heavier are left out.", "These are the figures of the magnetic order that is given, and can change much with that order.", "The remaining notes are on the crystal's structure and ground state.", "Without a U, r²SCAN can turn an insulating oxide or halide with moments into a metal.", "r²SCAN can give a metal moments that are too large, or that the real one lacks, and can choose the wrong order."], "caution": "The crystal's structure or ground state is in some doubt; see the notes after the results.", "structure": {"cell": {"a": 3.862, "c": 12.347}, "sites": [["Sr", "2a", 0, 0, 0], ["Ca", "2a", 0, 0, 0.2934], ["Ru", "2a", 0, 0, 0.6478], ["O", "2a", 0, 0, 0.479], ["O", "2a", 0, 0, 0.8098], ["O", "4b", 0, 0.5, 0.1516]], "relaxed_in": "r²SCAN", "starting_structure": "a calculated one from the Alexandria database"}, "values": {"plasma_frequency_eV": 2.5, "rms_fermi_velocity_1e5_m_per_s": 3.73, "resistivity_times_mean_free_path_1e-16_ohm_m2": 31.9, "lowest_plasma_frequency_eV": 0.64, "highest_plasma_frequency_eV": 3.03, "resistivity_times_mean_free_path_along_best_axis_1e-16_ohm_m2": 22.1, "resistivity_times_mean_free_path_along_worst_axis_1e-16_ohm_m2": 293, "spin_polarisation_of_current_percent": -100}, "ground_state": {"method": "r²SCAN", "program": "dft", "energy_above_hull_meV_per_atom": 61, "magnetic_order": "ferromagnetic", "kind_of_order_is_decided_in_this_method": false}, "notes_on_the_results": {"notes": ["The plasma frequency is 3.03 eV in the ab plane and 0.64 along c, with a root mean square of 2.50.", "The resistivity times λ is 22.1 × 10⁻¹⁶ Ω m² in the ab plane and 293 along c, with a harmonic mean of 31.9.", "The mean plasma frequency is 0.01 eV for the majority spin and 2.50 eV for the minority spin, which add in squares. In these sums the two spins have 0.00 and 0.23 states per eV and atom. With one relaxation time, the current's spin polarisation is 100%, in favour of the minority spin.", "The remaining notes are on the crystal's structure and ground state.", "The magnetic order is undecided, since the lowest states are too close to rank with confidence.", "The Ru ions lie on a symmetry axis and, by a rough count from the net moment, may have their d level partly filled, and no run started from a Jahn–Teller distortion that alternates from ion to ion. So r²SCAN could have missed a gap that needs such a distortion, or an order of the orbitals or charges.", "The ground state leaves out spin–orbit coupling, which is strong on Ru, and can change or remove the moments, and with them the order and any gap."]}, "run_times": {"this_property": ["r²SCAN single point with band energies, 5 runs (7 atoms, 1,600 k-points, spin-polarised): from 12 s (bands at 87 k-points) to 25 s (bands at 320 k-points) on 16 vCPUs (AMD EPYC), summing to 1.7 min.", "BoltzTraP2, band interpolation and Boltzmann transport, 3 runs (7 atoms, 7 bands): from 5 s (87 irreducible k-points) to 6 s (525 irreducible k-points) on 4 vCPUs (AMD EPYC), summing to 17 s.", "Together these used 28 vCPU-minutes."]}}